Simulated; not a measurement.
{"formula": "Yb4As2O", "space_group": "I4/mmm", "property": "Seebeck coefficient against doping and temperature", "of": {"carriers": "holes"}, "method": {"name": "Boltzmann equation at a constant relaxation time, on HSE06's bands with spin–orbit coupling, as our own script fitted them to its levels and r²SCAN's", "program": "The DFT code and BoltzTraP2 26.3.1", "known_error": "In our tests on five undoped semimetals at 300 K, it had the wrong sign in two, and missed the measured coefficients by 8 to 79 μV/K, while it gave another, Fe₂VAl, a false gap of about 1 eV. In later tests with the DFT code on ScAs and WSi₂, whose bands overlap by over 1 eV, it had the right signs, and missed their small coefficients by up to 7 μV/K. In our tests on 16 doped crystals with gaps under 1 eV in r²SCAN, it missed 66 measured coefficients by 20 μV/K in the median, and nine in ten by under 70."}, "notes": ["BoltzTraP2 interpolated the bands from 219 k-points that symmetry leaves distinct, and misses further points near the edges by about 2 meV.", "The undoped values hang on the gap, and the coefficient above all on the assumption that electrons and holes have the same relaxation time.", "Each mass is that of one parabolic band with as many holes and the same conductivity or Seebeck coefficient. Those are of the holes alone, and count the undoped crystal's own among them.", "The values without an axis are for grains of all orientations side by side.", "While one sign of carrier conducts, the coefficient depends on how the relaxation time changes with energy, and not on its length. The second set of values has scattering in proportion to the density of states, which in doped crystals missed measurements by more, nearly always falling short, and sometimes had the wrong sign.", "Doping only moves the Fermi level in the static crystal's bands, which is crude at 10²¹ per cm³. Phonon drag and polarons are left out, and whether the crystal can be so doped or so heated isn't calculated.", "The remaining notes are on the crystal's structure and ground state.", "r²SCAN binds trivalent Yb too weakly, by about 0.6 eV for each Yb atom beyond its usual error, and divalent YbCl₂ by 0.4, in our tests against measurement."], "caution": "Some of these results are doubtful; see the notes after them.", "structure": {"cell": {"a": 4.504, "c": 15.134}, "sites": [["Yb", "4c", 0, 0.5, 0], ["Yb", "4e", 0, 0, 0.1717], ["As", "4e", 0, 0, 0.3644], ["O", "2a", 0, 0, 0]], "relaxed_in": "r²SCAN", "starting_structure": "a calculated one from the Materials Project"}, "values": {"seebeck_coefficient_microvolt_per_K": null}, "ground_state": {"method": "r²SCAN", "program": "dft", "energy_above_hull_meV_per_atom": 22, "magnetic_order": "none"}, "notes_on_the_results": {"notes": ["The fit to HSE06's levels misses by more than our check allows. So the figures are only a guide, and aren't counted as this crystal's values.", "The bands are r²SCAN's, corrected by a fit to HSE06's own levels at 62 k-points. Near the edges the fit misses a point that is left out of it by about 60 meV, on average.", "The bands have next to no gap or overlap, against an overlap of 0.08 eV in r²SCAN with spin–orbit coupling. A narrow gap or an overlap can change much with the method, and these results with it. HSE06 places f bands only roughly, so these results would be unreliable if the narrow f bands of Yb lay near a band edge, which this calculation doesn't tell.", "Within 0.3 eV of their top, the valence bands have maxima at Γ (one valley), at Γ (one valley, 0.24 eV lower) and at Γ (one valley, 0.27 eV lower). Near the valence band's top the fit misses one of HSE06's own levels by 61 meV, so a valley there may be only the fit's, and the holes' masses and coefficients may be well off. Near the conduction band's bottom the fit misses one of HSE06's own levels by 98 meV.", "If the real crystal has a gap, even HSE06 may leave it too narrow or closed, since the structure was relaxed without one, which can move the bonds that set it.", "The undoped crystal's own electrons and holes change the coefficient by 10 μV/K or more up to 10¹⁹ per cm³ at 300 K, up to 10²⁰ at 600 K and up to 10²¹ at 900 K, and the second set's often at heavier doping and lower temperature too. Those values, of which some even have their sign reversed, hang on the gap, and on giving electrons and holes the same relaxation time.", "The highest power factor is sought among the dopings of 10¹⁷ to 10²¹ per cm³ that give the coefficient the carriers' own sign, and leave the Fermi level within 0.5 eV of the gap. At 900 K it is still rising at one of those limits. At 900 K its coefficient is under 100 μV/K in size, so the carriers' own conduction of heat would leave a poor thermoelectric.", "The remaining notes are on the crystal's structure and ground state.", "r²SCAN puts ytterbium's filled 4f states too high, which often closes a gap. In that functional the crystal's electrons nearly fill whole bands, so the real one may well be a semiconductor.", "Spin–orbit coupling takes the ground state's density of states at the Fermi level from 0.14 to 1.02 per eV per atom. So large a change may come from a sharp peak, and is then unreliable."]}, "run_times": {"this_property": ["r²SCAN+SOC single point with band energies, 8 runs (7 atoms, 400 k-points): from 14 s (bands at 4 k-points) to 32 s (bands at 100 k-points) on 16 vCPUs (AMD EPYC), summing to 2.9 min.", "Gaussian-process model of a hybrid's correction to the bands, 5 runs: 2 to 3 s each on 4 vCPUs (AMD EPYC), summing to 14 s.", "HSE06+SOC single point with band energies, 4 runs (7 atoms, 32 k-points, light settings): from 8.1 min (bands at 12 k-points) to 11 min (bands at 18 k-points) on 16 vCPUs (AMD EPYC), summing to 37 min.", "BoltzTraP2, band interpolation and Boltzmann transport (7 atoms, 20 bands, 219 irreducible k-points): 16 s on 4 vCPUs (AMD EPYC).", "BoltzTraP2, band interpolation and search for valleys (7 atoms, 20 bands, 219 irreducible k-points): 7 s on 4 vCPUs (AMD EPYC).", "Together these used 11 vCPU-hours."]}}